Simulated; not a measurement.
{"formula": "SrCuSeF", "space_group": "P4/nmm", "property": "vacancy", "of": {"defect": "Cu vacancy", "charge": 0}, "method": {"name": "r²SCAN supercell, relaxed in a fixed cell", "program": "dft", "known_error": "In 25 pure metals the vacancy's energy was 0.3 eV from the measured one on average and up to 1.1 eV off, and five vacancies other than O's in compounds with a gap were 0.2 to 1.1 eV too low; no alloy or metallic compound was checked, and of magnetic compounds only two oxides, whose O vacancies were 0.3 and 0.9 eV too high."}, "notes": ["It is in a supercell of 64 atoms that repeats every 11.5 Å.", "In the compound the chemical potential of Cu is at most its element's, and wherever it is lower, the vacancy costs less by as much.", "This functional tends to spread holes that may really be localised, with a distortion and a deep level, and no starting structure was made to localise a single one.", "Only the neutral defect was calculated, though in a crystal with a gap a charged one may cost less.", "The remaining notes are on the crystal's structure and ground state.", "r²SCAN puts Cu's and Ag's filled d levels too high, so such a compound's gap is typically 0.6 to 1.1 eV too narrow, and can close."], "structure": {"origin_choice": 2, "cell": {"a": 4.05, "c": 8.846}, "sites": [["Sr", "2c", 0.25, 0.25, 0.3392], ["Cu", "2a", 0.75, 0.25, 0], ["Se", "2c", 0.25, 0.25, 0.8318], ["F", "2b", 0.75, 0.25, 0.5]], "relaxed_in": "r²SCAN", "starting_structure": "a calculated one from the Materials Project"}, "values": {"formation_energy_with_its_atom_put_in_its_element_eV": 0.03, "the_same_with_no_atom_moved_eV": 0.13, "element_as": "fcc Cu (space group Fm-3m)", "change_of_net_moment_muB": null}, "ground_state": {"method": "r²SCAN", "program": "dft", "energy_above_hull_meV_per_atom": 0, "magnetic_order": "none"}, "notes_on_the_results": {"notes": ["Relaxing moves the nearest atoms: 4 Se by 0.02 Å outwards; 4 Cu by 0.04 Å inwards.", "It has no moment in this cell, where both spins share an odd number of electrons equally, though a lone vacancy would have at least one unpaired. The crystal's gap in r²SCAN is 1.75 eV, and the vacancy leaves 1.0 holes in the valence band or near it.", "A learned potential (PET-OMat) gave DFT its first guess, and found no other low minimum by pushing the atoms around this vacancy."]}, "run_times": {"this_property": ["The learned potential PET-OMat, relaxations of a supercell with a vacancy (63 atoms, 1 defect position): 36 s on 16 vCPUs (AMD EPYC).", "r²SCAN relaxation in a fixed cell, 2 runs (2×2×2 k-mesh): 20 s (64 atoms, 3 steps) and 21 s (63 atoms, 4 steps) on 16 vCPUs (AMD EPYC).", "r²SCAN single point, 3 runs (63 atoms): from 19 s to 35 s (both of those: 2×2×2 k-mesh, spin-polarised) on 16 vCPUs (AMD EPYC), summing to 77 s.", "r²SCAN single point, 2 runs: 7 s (8 atoms, 128 k-points) and 40 s (63 atoms, 2×2×2 k-mesh) on 4 vCPUs (AMD EPYC).", "r²SCAN single point (8 atoms, 64 k-points): 6 s on 4 vCPUs (AMD EPYC).", "Together these used 45 vCPU-minutes.", "Its runs, timed or not, include those on the perfect crystal, but not any shared ones behind its element's energy."]}}